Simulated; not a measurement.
{"property": "migration barrier, by several methods", "host": "SiO2", "host_structure": "α-quartz", "defect": "interstitial C", "charge": 0, "unpaired_electrons": 0, "definition": "The highest point of the lowest path that was found on which the guest can travel without end in at least one direction, counted from the defect's lowest form (a form is a relaxed local minimum), at a fixed charge and spin. As for diffusion in equilibrium, the path needn't pass through that form, though a guest that starts there has to get out of it first. The guest may take a host atom's site while that atom stays beside it (within 3.3 Å for the lowest form, unless the path has a lower one, and about 4.7 Å on the way, or 0.3 Å more in the larger cell). It leaves out the energy to form the defect, and any trapping at others. That path is r²SCAN's, for travel in all three dimensions. A rough first look in r²SCAN tried the charges +4, +2, 0 and −2. This one was taken as the lowest of those over part of the gap. It needn't be the stable one at a given Fermi level.", "in_every_method": "The structures are r²SCAN's, in fixed supercells on the host's r²SCAN lattice, and the other methods' values are at those. A method shares the doubts of those that it builds on. There is no zero-point, thermal or spin–orbit term, and the two functionals have no added dispersion term. The values are for supercells with no spin polarisation, and a state with opposite moments on two parts of the defect can be lower.", "check_against_measurements": "The only measured barriers of interstitials in oxides were of H, Li and He in TiO₂, SnO₂ and In₂O₃. The methods agreed far better with each other than with those. The search can miss a lower form or path, which no later method would mend, and a measured barrier can include trapping or be along a harder direction.", "methods": [{"method": "r²SCAN", "program": "dft", "how": "Plane-wave PAW DFT, on the host's r²SCAN lattice, with the supercell fixed and all atoms free. Forms were relaxed from many starts and joined by climbing-image elastic bands, in r²SCAN at 420 eV, in 72 sites with one mean-value k-point. The search then went on from its low forms and hops in 243 sites with the Γ point. In all it took 189 relaxations and 126 bands in r²SCAN. r²SCAN's barrier is from single points on the deciding structures, at 520 eV with one mean-value k-point. Those runs were made earlier, and aren't among the times below.", "known_error": "It missed 5 measured barriers in oxides by 0.42 eV on average (at worst 1.16 too low).", "doubts": ["Some of these results are doubtful; see the notes after them."], "barrier_eV": 3.36, "notes_on_the_results": {"doubts": ["The r²SCAN search in 72 sites also met a path whose top is at only about 2.5 eV. It isn't counted, since it has a dip that relaxes to a form in which the whole supercell distorts, which may be an effect of its size. The real barrier could be that low.", "The lowest form's or the saddle's largest moves, in the smaller cell and then in HSE06, add up to over 0.8 Å, so HSE06's value is less sure. That was in the earlier runs, in which HSE06 also relaxed the structures."]}}, {"method": "HSE06", "program": "dft", "how": "r²SCAN's value, plus the change from r²SCAN to HSE06 in self-consistent single points, in 72 sites at 520 eV with one mean-value k-point.", "known_error": "It missed 5 measured barriers in oxides by 0.44 eV on average (at worst 1.17 too low).", "doubts": ["Some of these results are doubtful; see the notes after them."], "barrier_eV": 3.45, "notes_on_the_results": {"doubts": ["In earlier runs, with structures that HSE06 relaxed itself, its barrier was 3.09 eV, so r²SCAN's may not suit this or the later methods."]}}, {"method": "RPA+ on r²SCAN's orbitals", "program": "dft", "how": "r²SCAN's value, plus the change from r²SCAN to exact exchange with random-phase correlation and a local short-range correction, evaluated once on r²SCAN's orbitals. That is for the whole cell of 72 sites at 500 eV, without the cores' correlation, at the one k-point (½, ½, 0).", "known_error": "It missed 5 measured barriers in oxides by 0.47 eV on average (at worst 1.16 too low). Another k-point moved its change by up to 0.24 eV in a test with a small gap, and by 0.03 or less in four others.", "barrier_eV": 3.26, "each_run_with_its_scf": ["7.0 minutes on 32 vCPUs, with 14 GiB", "6.7 minutes on 32 vCPUs, with 14 GiB"]}, {"method": "RPA+ on HSE06's orbitals", "program": "dft", "how": "HSE06's value, plus the change from HSE06 to exact exchange with random-phase correlation and a local short-range correction, evaluated once on HSE06's orbitals. That is for the whole cell of 72 sites at 500 eV, without the cores' correlation, at the one k-point (½, ½, 0).", "known_error": "It missed 5 measured barriers in oxides by 0.47 eV on average (at worst 1.16 too low). Other k-points moved its change by up to 0.05 eV in five hops in Si and Ge.", "barrier_eV": 3.29, "each_run_with_its_scf": ["8.1 minutes on 32 vCPUs, with 17 GiB", "7.8 minutes on 32 vCPUs, with 18 GiB"]}, {"method": "CCSD(T) embedded in RPA+", "program": "dft", "how": "The value in RPA+ on HSE06's orbitals, plus the change when coupled cluster with singles, doubles and perturbative triples replaces it for 20 electrons on and around 1 C, 2 O and 2 Si, in the same cell and at the same k-point. It keeps about 8 to 11 virtual natural orbitals for each occupied one, with an MP2 correction for more. The rest of the crystal stays in RPA+.", "known_error": "It missed 5 measured barriers in oxides by 0.46 eV on average (at worst 1.13 too low). A larger region or more virtual orbitals moved it by up to 0.03 eV in five simple closed-shell hops.", "barrier_eV": 3.35, "each_run_with_its_scf_and_rpa": ["12.6 minutes on 32 vCPUs, with 17 GiB", "13.6 minutes on 32 vCPUs, with 18 GiB"]}], "warnings_in_those_runs": {"correlation_precision": "With these settings, the correlated method runs partly below double precision."}, "structures": {"about": "r²SCAN's places in the smaller cell, in Å, of the atoms near the change, at the minimum and then at the saddle, where like atoms are paired by nearness. The saddle needn't lie beside the minimum, so the arrows needn't show a single hop, and an atom's periodic image may be nearer to the guest than the place that is shown. A star marks CCSD(T)'s region.", "unit_cell_ang": [[4.921, 0.0, 0.0], [-2.46, 4.262, 0.0], [0.0, 0.0, 5.416]], "supercell_ang": [[9.842, 0.0, 0.0], [-4.921, 8.523, 0.0], [0.0, 0.0, 10.833]], "atoms": ["C* 0.00 0.00 0.00 → -1.51 -0.66 0.01", "O* -1.18 0.17 0.30 → 0.23 -0.31 0.22", "Si* 1.23 1.18 0.76 → 1.06 1.00 0.77", "O* -2.39 -2.07 1.32 → -1.93 -1.86 1.12", "Si* 0.11 -1.39 -1.25 → -0.13 -1.40 -1.12", "O 1.58 -1.65 -1.83 → 1.43 -1.44 -1.71", "O -3.09 1.75 -0.44 → -3.01 1.74 -0.45", "O -3.17 0.41 1.94 → -3.06 0.48 2.02", "O 2.08 0.50 1.95 → 2.06 0.45 1.91", "Si -2.48 -0.94 2.48 → -2.35 -0.89 2.47", "O -0.88 -0.90 -2.43 → -0.88 -0.99 -2.53", "O 0.35 2.40 1.31 → 0.03 2.07 1.38", "O 2.18 1.65 -0.46 → 1.90 1.65 -0.44", "O -0.45 -2.69 -0.47 → -0.23 -2.96 -0.55", "Si -1.45 -3.22 0.70 → -1.25 -3.35 0.62", "O -3.38 -1.45 -1.75 → -3.43 -1.52 -1.85", "O -1.00 -0.66 3.09 → -0.95 -0.65 3.21", "Si -3.99 1.06 0.70 → -3.86 1.02 0.71", "O 2.58 -1.99 1.29 → 2.61 -2.08 1.34", "Si -2.40 -1.01 -2.96 → -2.41 -1.05 -3.02", "O -4.87 -0.09 -0.01 → -4.72 -0.18 0.06", "O -0.97 2.74 -1.69 → -1.02 2.79 -1.78"]}, "run_times": ["r²SCAN single point, in the DFT code, 2 runs (73 atoms): 6 to 8 s each on 16 vCPUs (AMD EPYC).", "HSE06 single point, in the DFT code, 2 runs (73 atoms): 22 to 26 s each on 16 vCPUs (AMD EPYC).", "RPA+ single point on r²SCAN's orbitals, in the DFT code, 2 runs (73 atoms): 405 to 425 s each on 32 vCPUs (AMD EPYC).", "RPA+ single point on HSE06's orbitals, in the DFT code, 2 runs (73 atoms): 472 to 486 s each on 32 vCPUs (AMD EPYC).", "CCSD(T) within RPA+ single point on HSE06's orbitals, in the DFT code, 2 runs (73 atoms): 756 to 818 s each on 32 vCPUs (AMD EPYC)."]}